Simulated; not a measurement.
{"formula": "SrGeP2", "space_group": "C2/c", "property": "orbital make-up of the electronic states", "method": {"name": "r²SCAN, with Löwdin's projections of the states", "program": "our DFT code", "known_error": "In our tests on 61 crystals, our DFT code and VASP agreed within 0.05 eV on a centre and 1 point on a share nine times in ten, but another choice of orbitals often changes a share by 10 to 60% of itself, and typically moves a centre by 0.1 eV, or by 0.3 for an early metal's d and 0.7 for a metal's p."}, "notes": ["Our DFT code projects the states on free atoms' orbitals, made orthogonal by Löwdin's method, and our own script averages over energy, so counts and shares are approximate.", "A shell's centre is the mean energy of the middle 80% of its filled states, over all its element's atoms, and its marks are the means around their 10% and 90% points. Its count includes its share of the bonds, so a formally empty shell has one too.", "Energies are from the valence-band top, and states are counted down to −17 eV. A shell may have gaps between its marks, so its centre is a mean and needn't be a level. Weight in a distant band can pull a mark far out, and the centre too.", "The shares of the highest filled and the lowest empty state are means over any states that are degenerate with them. Those within 0.3 eV can differ, since a flatter band nearby can outweigh that state.", "The rest of the states lies in shells that aren't named, such as most elements' outer s, or in no orbital, as between the atoms. Most metals' empty p shells aren't projected on, so their neighbours' counts and shares take in part of that weight.", "The empty d shell of Sr is projected on for the shares, and not for the counts.", "The d shell of Sr is wide enough to take in part of the neighbours' states, so its weight in the filled states can be too high.", "The remaining notes are on the crystal's structure and ground state.", "The gap in r²SCAN is typically 20 to 30% too narrow, by our tests."], "structure": {"cell": {"a": 10.6, "b": 10.542, "c": 14.152, "beta": 100.62}, "sites": [["Sr", "8f", 0.0187, 0.1719, 0.3918], ["Sr", "8f", 0.2037, 0.4539, 0.1185], ["Ge", "8f", 0.1028, 0.1875, 0.6581], ["Ge", "8f", 0.1441, 0.4369, 0.8393], ["P", "4e", 0, 0.4187, 0.25], ["P", "4e", 0, 0.9437, 0.25], ["P", "8f", 0.0274, 0.3323, 0.9407], ["P", "8f", 0.1901, 0.045, 0.5605], ["P", "8f", 0.2392, 0.194, 0.2467]], "relaxed_in": "r²SCAN", "starting_structure": "a calculated one from the Alexandria database"}, "values": {"filled_shells": {"Ge 4s": {"electrons_per_atom": 1.2, "centre_eV": -9.73, "lower_mark_eV": -12.7, "upper_mark_eV": -5.5}, "Ge 4p": {"electrons_per_atom": 2.5, "centre_eV": null, "lower_mark_eV": null, "upper_mark_eV": -2.0}, "P 3p": {"electrons_per_atom": 4.1, "centre_eV": -2.21, "lower_mark_eV": -5.6, "upper_mark_eV": -0.5}}, "shares_within_0.3_eV_of_the_valence_band_top_percent": {"P 3p": 88, "Sr 4d": 7, "Ge 4p": 1, "the rest": 3}, "shares_within_0.3_eV_of_the_conduction_band_bottom_percent": {"P 3p": 30, "Ge 4s": 24, "Sr 4d": 22, "Ge 4p": 6, "the rest": 18}, "shares_of_the_highest_filled_state_percent": {"P 3p": 91, "Sr 4d": 5, "Ge 4p": 1, "the rest": 3}, "shares_of_the_lowest_empty_state_percent": {"P 3p": 35, "Ge 4s": 30, "Sr 4d": 15, "Ge 4p": 1, "the rest": 20}}, "ground_state": {"method": "r²SCAN", "program": "our DFT code", "energy_above_hull_meV_per_atom": 42, "magnetic_order": "none"}, "notes_on_the_results": {"notes": ["Part of Ge 4p lies far down, among the s bands, which pull its lower mark down to −10.4 eV, and can pull its centre too, which comes out at −5.14 eV, so neither is given as a value."]}, "run_times": {"this_property": ["Our DFT code, r²SCAN single point with density of states, 2 runs (32 atoms, 48 k-points, 256-point k-mesh for the density of states): 1.7 to 2.3 min each on 16 vCPUs (AMD EPYC).", "Of these, the runs added for the analysis of the shells (methods run: r²SCAN) used 37 vCPU-minutes.", "Of these, the runs added for the analysis of the band edges (methods run: r²SCAN) used 27 vCPU-minutes.", "A calculation may also rest on runs that weren't added for it."]}}